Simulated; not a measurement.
{"step": "SiH4* + Br* → SiH3* + HBr*", "face": "tetragonal MoSi₂(112)", "about": "Part of a network of reactions for the thermal atomic layer deposition of MoSi2 on itself. The slab was cut from the crystal at rev-vdW-DF2's lattice (a = 3.215, c = 7.867 Å), and is 8.3 Å thick, with its lowest 57% of atoms held and Si outermost. In rev-vdW-DF2 it had the lowest surface energy of 19 endings of 9 low-index faces that aren't polar, each in its smallest cell, at chemical potentials midway between those of the film's equilibria with its two neighbouring solids. In rev-vdW-DF2's tests of this slab with Cl, CO and an adatom, a finer k-mesh than the energies' moved an energy of adsorption by up to 0.02 eV (1.8%), a wider cell (where the site was the same) by 0.03 eV (2.3%), and more held layers by 0.09 eV (7.4%), where the percentages are of those energies' mean size. Its outer atoms shift off their symmetric places, in patterns that lie within 0.02 eV a cell of one another. The film is taken to be this form of the crystal, though it may grow in another, or be amorphous.", "method": "Plane-wave PAW DFT in our DFT code. rev-vdW-DF2 made the structures and vibrations, from starts that learned potentials proposed, and r²SCAN+rVV10, optB88-vdW and RPBE are single points on those structures. optB88-vdW is close kin to rev-vdW-DF2, so their agreement shows little, and RPBE has no dispersion, so it binds large fragments too weakly. A star marks what is adsorbed. Each fragment is alone in its cell on a clean face, where a film that grows is crowded and rough. Energies are electronic, with no zero-point energy unless they say so. The slab is Mo24Si60, with its lowest 48 atoms held, in a cell of 1.24 nm² by 25 Å, with a dipole correction. Its k-mesh is 2×2 shifted for structures and 3×3 for energies, which are extrapolated from a Gaussian smearing of 0.2 eV. Each energy had a search for lower electronic states. rev-vdW-DF2's also tested for a magnet, and the other methods have spin only where it found one. Wavenumbers are with the slab held still, so by the reduced mass the stretch of a bond to one of its atoms is too low, by up to about half where that atom is much the lighter. Reactants and products are each at their lowest found, and apart, from runs that aren't among those timed here. For a metal complex that any cycle doses, a whole silane, H2, O2, O3 and N2O, that is only among the forms in which it lands from the gas. Atoms count as bonded within 1.22 times the sum of their covalent radii plus 0.1 Å, and hollows of different stacking aren't told apart.", "search": "The learned potential PET-MAD began 18 scans and 40 guesses with the bonds half made, and refined the lowest, which it also tried at 24 other places. Another learned potential climbed from 32 copies of the lowest tops. DFT tried 4 of the lowest paths, and a lower one may exist. Moves between sites and conformers are taken to be faster than the step. One calculator jumped between all these structures, which is the likely cause of any warning on its trajectory's energy.", "known_errors": ["Against 15 barriers of small molecules on Ru, Rh, Ir and NiAl, derived from measurements (three are those of functionals that match molecular beams, one of them RPBE), the mean absolute error was 0.41 eV (46% of the mean size) in rev-vdW-DF2, 0.50 (55%) in r²SCAN+rVV10, 0.35 (39%) in optB88-vdW and 0.16 (18%) in RPBE. On average rev-vdW-DF2 put the 7 from the gas 0.56 eV (77%) too low, the 5 splittings on the surface 0.29 eV (31%) too low and the 3 recombinations 0.28 eV (22%) too high. In rev-vdW-DF2, 29 differences between them of over 0.2 eV (0.87 on average) were 58% off, and 86% had the right sign. So rev-vdW-DF2 missed our pass mark (0.2 eV and 25%, with differences under 50% off and 85% right in sign). RPBE met it. Trends between faces are barely tested. No measured case had a halogen, a precursor or a large ligand, or was on Mo or a silicide.", "A random 162 steps were searched again on PET-MAD alone, about three times as hard and from another seed. In rev-vdW-DF2 its top was over 0.1 eV lower (about 14% of a typical barrier) in 24, and that much higher in 11. Only 10 of the lower ones were converged saddles that lead to the products, and those were at most 0.5 eV lower.", "As a test of the program alone, VASP made r²SCAN+rVV10 single points on the same structures for 1099 steps of smaller fragments without spin. Its barriers differed from our DFT code's by a mean 0.004 eV (0.6% of their mean size), and by at most 0.03."], "outcome": "The top is a saddle that was converged on DFT's forces, with a negative curvature along its mode. DFT relaxations from its two sides gave the structures before and after it. Those could stop at 0.05 eV/Å, so either may be a shelf and no true minimum.", "top_above_the_reactants_eV": {"rev-vdW-DF2": 1.33, "r²SCAN+rVV10": 1.4, "optB88-vdW": 1.43, "RPBE": 1.53, "range": "0.20 eV, 14% of their mean size (0.10 eV without RPBE)"}, "reaction_energy_eV": {"rev-vdW-DF2": 0.71, "r²SCAN+rVV10": 0.73, "optB88-vdW": 0.76, "RPBE": 0.71, "range": "0.05 eV, 7% of their mean size (0.05 eV without RPBE)", "signs": "agree"}, "rates": {"about": "By transition-state theory, at kT/h over the highest in free energy of the top and the two sides, with no tunnelling, diffusion or count of equivalent paths. Where two fragments meet, a constant is per site, and is to be multiplied by both coverages. The adsorbate's atoms vibrate harmonically on a rigid slab, with imaginary modes and those under 50 cm⁻¹ raised to that, which understates the entropy of what is loosely bound.", "°C": [200, 300, 400], "forward": {"rev-vdW-DF2_zero_point_change_to_the_top_eV": -0.09, "rev-vdW-DF2_prefactor_over_the_top_at_300_°C_per_s": "1.7e+11", "log10_rate_constant_per_s": {"rev-vdW-DF2": [-2.0, 0.3, 1.9], "r²SCAN+rVV10": [-2.8, -0.3, 1.4], "optB88-vdW": [-3.0, -0.5, 1.2], "RPBE": [-4.2, -1.5, 0.4], "range": [2.2, 1.8, 1.5], "range_without_RPBE": [1.0, 0.8, 0.7]}}, "backward": {"rev-vdW-DF2_zero_point_change_to_the_top_eV": -0.05, "rev-vdW-DF2_prefactor_over_the_top_at_300_°C_per_s": "5.9e+11", "log10_rate_constant_per_s": {"rev-vdW-DF2": [5.6, 6.7, 7.5], "r²SCAN+rVV10": [5.1, 6.3, 7.1], "optB88-vdW": [5.2, 6.3, 7.1], "RPBE": [3.5, 5.0, 6.0], "range": [2.1, 1.7, 1.5], "range_without_RPBE": [0.5, 0.4, 0.4]}}}, "in_rev-vdW-DF2": {"apart": {"SiH4*": "no bond to the slab", "Br*": "Br to 1 Si", "HBr*": "no bond to the slab", "SiH3*": "Si to 1 Si"}, "along_the_path": {"before": {"eV_against_the_top_on_the_structures_mesh": -0.71, "parting_Si1–H4_Å": 1.49, "forming_H4–Br6_Å": 3.84, "bonded": "Br to 1 Si"}, "top": {"eV_against_the_top_on_the_structures_mesh": 0.0, "parting_Si1–H4_Å": 1.78, "forming_H4–Br6_Å": 1.82, "bonded": "Si to 1 Si; Br to 1 Si"}, "after": {"eV_against_the_top_on_the_structures_mesh": -0.61, "parting_Si1–H4_Å": 3.81, "forming_H4–Br6_Å": 1.47, "bonded": "Si to 1 Si"}}, "at_the_top": {"bonds_to_the_slab_Å": {"Si1–Si(s)": [2.55], "Br6–Si(s)": [2.8]}, "own_bonds_Å": {"Si1–H2": 1.49, "Si1–H3": 1.5, "Si1–H4": 1.78, "Si1–H5": 1.49, "H4–Br6": 1.82}, "bader_charge_e": -0.33, "bader_charges_e": {"Si1": 2.12, "H2": -0.62, "H3": -0.64, "H4": -0.15, "H5": -0.63, "Br6": -0.41}, "work_function_eV": {"clean": 4.58, "with_it": 4.77}, "largest_move_of_a_slab_atom_Å": 0.11, "wavenumbers_cm-1": "623i 29 55 57 91 152 204 238 424 461 693 829 883 911 1073 2107 2140 2173", "structure_Å": "Si1 0.00 0.00 2.46; H2 -0.97 -0.50 3.49; H3 -0.47 1.35 2.00; H4 0.11 -1.68 1.86; H5 1.38 0.10 3.01; Br6 0.40 -3.39 2.40; Si(s) 0.15 -0.78 0.04; Si(s) 0.73 -3.15 -0.37"}}, "notes": ["SiH4* is taken as it lands from the gas, with no full bond from its Si to the slab. A form with one may be much lower, and may be the one in which it lands on another face."], "run_times": ["a search for a fragment's poses with the learned potential PET-MAD (89 atoms): 135 s on 16 vCPUs (AMD EPYC).", "a search for a step's saddles with the learned potential PET-MAD (90 atoms): 3,002 s on 16 vCPUs (AMD EPYC).", "rev-vdW-DF2 search for a saddle and its ends in our DFT code, with the learned potential PET-MAD choosing the steps, 2 runs (90 atoms): 438 to 912 s each on 16 vCPUs (AMD EPYC).", "rev-vdW-DF2 relaxation of a slab in our DFT code (84 atoms): 23 s on 16 vCPUs (AMD EPYC).", "rev-vdW-DF2 single point on a slab in our DFT code, with a search for lower electronic states, 3 runs (84 to 90 atoms): 16 to 227 s each on 16 vCPUs (AMD EPYC).", "r²SCAN+rVV10 single point on a slab in our DFT code, with a search for lower electronic states, 2 runs (84 to 90 atoms): 92 to 160 s each on 16 vCPUs (AMD EPYC).", "optB88-vdW single point on a slab in our DFT code, with a search for lower electronic states, 2 runs (84 to 90 atoms): 29 to 50 s each on 16 vCPUs (AMD EPYC).", "RPBE single point on a slab in our DFT code, with a search for lower electronic states, 2 runs (84 to 90 atoms): 41 to 46 s each on 16 vCPUs (AMD EPYC).", "searches for saddles and their ends with a learned potential, and not DFT (90 atoms): 29 s on one shared H100.", "rev-vdW-DF2 force constants of an adsorbate by finite differences in our DFT code (90 atoms): 417 s on 16 vCPUs (AMD EPYC)."]}